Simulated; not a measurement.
{"material": "amorphous Nb₀.₆Ta₀.₄O₂.₅ on Si", "family": "amorphous insulators on silicon, germanium and other cubic channels", "design": {"channel": "Si", "host": "Nb", "guest": "Ta", "share": 0.4, "nitrogen": 0}, "what": "band alignment of amorphous Nb₀.₆Ta₀.₄O₂.₅ and Si(001), as the mean of 10 stacks", "method": "A stack is periodic, with two abrupt interfaces on Si(001), and has no native oxide, interlayer, hydrogen or fixed charge. The insulator has just enough extra anions to take the electrons of the faces' cut bonds. The insulator was melted and quenched between the faces by the learned potential PET-MAD, with every mass set to 25 u, under restraints that keep the channel whole, its back bonds free of anions, the anions apart and the film unpolarised. Then r²SCAN relaxed it for up to about eight steps at one k-point, with the channel's inner planes held, and lined up the two sides by the potentials at their atoms. The insulator's edges are medians over 6 cells of the glass alone, which PET-MAD quenched and r²SCAN relaxed. They are from PBE0 with 1/ε∞ of exact exchange, in one snapshot of PET-MAD's zero-point and 300 K vibrations. The channel's edges are HSE06's at r²SCAN's lattice, with the valence edge raised as spin–orbit coupling raises r²SCAN's. The code is our DFT code, but for the channel's lattice and spin–orbit shift and the glass's ε∞, which are VASP's. The optical permittivity is from r²SCAN in VASP.", "check_against_measurements": {"summary": "This method failed its check, against internal photoemission from one group on 12 channels and photoemission from seven groups on silicon. Between channels, a change in the insulator's conduction edge over the channel's valence edge was 0.68 eV off (root mean square), where 0.5 was allowed and predicting no change gives 0.70. A change of insulator was 0.69 eV off for electrons, against 0.64, and 0.87 for holes, against 0.92. Without silica, both were about twice as far off as predicting no change. Against internal photoemission, the conduction edges of insulators other than silica lay 0.5 eV too low on silicon, on average, and 0.5 eV too high on germanium. Barriers for holes were 0.7 eV too high on average, and Al₂O₃'s and HfO₂'s on silicon 0.9 to 2.3 eV too high. Nine of the alloy channels weren't compared, SiGe among them. The channel's gap, which the barrier for electrons subtracts, is unchecked, as are the density, the permittivity and the bonds.", "properties": {}}, "caveats": ["The potential feels no long-range field, and it sets where the ions near the interface end up, and so the interface's dipole. Melting eight pairs again in r²SCAN moved their mean barriers by up to 0.7 eV, and the standard errors leave that out.", "A stack has a gap if r²SCAN gives it over 0.3 eV at its one k-point. The others are averaged in, and the mean is unsound if they are the majority.", "By our own rule, a cell is partly crystallised if its cations' strongest Bragg peak is over half a perfect crystal's. Glassy ones have 0.15 to 0.4 of it, and some lie between.", "The hybrid's gaps of these glasses can miss those of real films by about 2 eV either way. Silica's is 9.9 eV against a measured 8.9 (Afanas'ev and Stesmans, 2000)."], "percent_of_stacks_with_a_gap": 60.0, "channel_gap_ev": 1.117, "values": {"electron_barrier_ev": 0.249, "hole_barrier_ev": 3.689, "insulator_gap_ev": 5.055}, "standard_errors_of_sampling": {"electron_barrier_ev": 0.114, "hole_barrier_ev": 0.103, "insulator_gap_ev": 0.077}, "standard_deviation_between_stacks_ev": 0.309, "with_the_glass_edges_from": {"r2scan": {"electron_barrier_ev": -0.449, "hole_barrier_ev": 2.848}, "hse06": {"electron_barrier_ev": -0.117, "hole_barrier_ev": 3.543}, "dielectric_dependent_pbe0_at_rest": {"electron_barrier_ev": 0.251, "hole_barrier_ev": 3.979}}, "partly_crystallised_but_counted_with_the_rest": {"stacks": "1 of 10", "cells_of_the_glass": "0 of 6"}, "definitions": "The barrier for holes is the channel's valence edge less the insulator's, and that for electrons is the insulator's conduction edge less the channel's. By our own rule, the glass's valence edge passes over one filled level for every 20 anions, which in oxides usually puts it 0.2 to 0.7 eV under the highest, and with nitrogen can put it further. Its conduction edge passes over up to as many empty levels that are spread over fewer than ten atoms.", "run_times": ["r²SCAN and HSE06 on the channel's crystal in our DFT code (8 atoms): 26 s on 16 vCPUs (Intel Xeon).", "melt, quench and vibrations of the glass with PET-MAD, 6 runs (98 atoms): 1,903 to 2,252 s each on 4 vCPUs (AMD EPYC).", "r²SCAN relaxation of the glass in our DFT code, 6 runs (98 atoms): 242 to 1,054 s each on 16 vCPUs (AMD EPYC, Intel Xeon).", "levels of the glass in our DFT code, once with HSE06 and twice with dielectric-dependent PBE0, 6 runs (98 atoms): 221 to 472 s each on 16 vCPUs (AMD EPYC, Intel Xeon).", "melt and quench of the insulator on the channel with PET-MAD, 10 runs (209 atoms): 807 to 1,215 s each on 16 vCPUs (AMD EPYC).", "r²SCAN relaxation of the stack in our DFT code, 10 runs (209 atoms): 118 to 696 s each on 16 vCPUs (AMD EPYC, Intel Xeon)."]}